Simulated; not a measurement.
{"formula": "LaFeGa2", "space_group": "Cmcm", "property": "magnetocrystalline anisotropy and orbital moments", "method": {"name": "r²SCAN with spin–orbit coupling, in the projected form, by second variation, summed by tetrahedra", "program": "dft", "known_error": "On 20 ferromagnetic metals in our tests, given their measured structures and orders, it had the measured easy direction for 16 and the anisotropy constant within a factor of two for 10, but another order can reverse its sign. r²SCAN has no unique form for spins that can tilt. On 60 random magnets with small cells, in the DFT code but with smearing, older PAW data and coarser k-meshes, the spin–orbit part in its multicollinear form, which we trust less, differed from the projected form's by a median of 21%, and had the other sign for 6. In the projected form, second variation came within 10% of self-consistent runs for 56 of the 58 of those that had both."}, "notes": ["These values belong to the calculated collinear order, which may well not be the real one, and another order would have others.", "The anisotropy is for 0 K, and includes the dipolar energy. We haven't tested the orbital moments against measurements.", "The remaining notes are on the crystal's structure and ground state.", "r²SCAN puts the magnetic metals Cr, Fe and Co too low in energy beside many of their compounds, so one that has been made can seem unstable, most of all where that element is among its competing phases.", "r²SCAN can give a metal moments that are too large, or that the real one lacks, and can choose the wrong order."], "caution": "The crystal's structure or ground state is in some doubt; see the notes after the results.", "structure": {"cell": {"a": 4.122, "b": 11.406, "c": 6.926}, "sites": [["La", "4c", 0, 0.0627, 0.25], ["Fe", "4c", 0, 0.7857, 0.25], ["Ga", "8f", 0, 0.3415, 0.06]], "relaxed_in": "r²SCAN", "starting_structure": "a guess, made by putting other elements into a known structure and scaling its cell"}, "values": {"anisotropy_constant_MJ_per_m3": 0.82, "anisotropy_energy_meV_per_magnetic_atom": 0.42, "easy_axis": "b", "hard_axis": "c", "direction_is_clear_of_the_k_point_error": true, "orbital_moments_μB": {"spins along b": {"La": -0.013, "Fe": 0.069, "Ga": -0.003}, "spins along a": {"La": -0.003, "Fe": 0.056, "Ga": -0.001}}}, "ground_state": {"method": "r²SCAN", "program": "dft", "energy_above_hull_meV_per_atom": 247, "magnetic_order": "antiferromagnetic"}, "notes_on_the_results": {"notes": ["In the calculated order, spins are parallel out to 4.12 Å, and opposed in all of the Fe–Fe pairs at 5.99 Å and in all at 6.06 Å. The real crystal's pattern can be another.", "Spin–orbit coupling is added to the collinear state by second variation. In r²SCAN the spin moments within atomic spheres are La ±0.04, Fe ±2.72 μB.", "The easiest direction is b. Spins along a cost 0.42 meV per magnetic atom more, and along c, the hardest, 0.62. The barrier between the first two is K = 0.82 MJ/m³, to within about 0.03 from the k-points and how they are summed.", "In meV per magnetic atom, the energy along a less that along b is made of +0.47 from spin–orbit coupling in second variation with smearing, −0.01 from removing the smearing and −0.04 from the dipolar fields between the atoms (without a sample's shape). Half the change in each element's spin–orbit energy is La +0.05, Fe +0.32, Ga +0.08. That splits what two elements cause together equally between them, and would add up to the first part if second order were exact.", "Orbital moments are means over a site's atoms, projected on orthogonalised (Löwdin) atomic orbitals, in second variation, and positive where parallel to the atom's spin.", "The dipolar part is summed over the spin density of the run without spin–orbit coupling. It leaves out each atom's field on itself, taking an atom to be all the points that lie nearest to it.", "In its projected form, r²SCAN sees the spin density only along the direction that is being tested, so a tilt of the spins away from that direction has no exchange field.", "The finest k-mesh has 1,296 points. The directions' energies are summed on it by tetrahedra, which have no smearing but converge more slowly with the k-mesh. The density, the spin and orbital moments and the elements' shares have a Gaussian smearing of 0.1 eV. The PAW data and the cutoff, of 561 eV, are the defaults of the DFT code.", "The remaining notes are on the crystal's structure and ground state.", "Another structure of this formula, one built by analogy with a form of LaNiGa₂, in space group Cmmm, lies 83 meV per atom below the crystal."]}, "run_times": {"this_property": ["r²SCAN single point (16 atoms, 162 k-points, spin-polarised): 38 s on 8 vCPUs (Intel Xeon).", "NumPy and SciPy, dipolar sum over the spin density: 6 s on 8 vCPUs (Intel Xeon).", "r²SCAN single point with force-theorem magnetic anisotropy, continued from the converged state (16 atoms, 162 k-points, 1,296-point k-mesh for the non-self-consistent bands, spin-polarised): 14 min on 8 vCPUs (Intel Xeon).", "Together these used 1.9 vCPU-hours."]}}